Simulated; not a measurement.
{"formula": "Cs2AgCrBr6", "space_group": "Fm-3m", "property": "electric field gradients and quadrupole couplings", "method": {"name": "r²SCAN+U+rVV10 (U = 1 eV on Cr)", "program": "dft", "known_error": "In our tests on 74 crystals, none a known magnet or with a U, 83 quadrupole couplings lay typically 10% from the measured ones, but small ones can be far off, and in four salts with nearly degenerate d orbitals Fe's Mössbauer splittings were mostly 1.6 to 3 times too large."}, "notes": ["The gradients are for atoms at rest. Vzz is the tensor's principal value of largest size. A coupling is the size of eQVzz/h, for the isotope's tabulated quadrupole moment Q (Stone, IAEA, INDC(NDS)-0833, 2021).", "The gradients are those of the magnetic state, whose order, uneven filling of the orbitals or slight distortion can give a site a gradient or an asymmetry that the structure's symmetry forbids. Where it makes a site's atoms differ, the largest is given. An NQR line leaves out the hyperfine field of that order, which would split it.", "The remaining notes are on the crystal's structure and ground state.", "In our tests on five chlorides and bromides, the gap in r²SCAN with a U was up to 1.5 eV too narrow.", "r²SCAN+U+rVV10 can choose the wrong magnetic order, or give one to a crystal that really has none."], "structure": {"cell": {"a": 10.682}, "sites": [["Cs", "8c", 0.25, 0.25, 0.25], ["Ag", "4a", 0, 0, 0], ["Cr", "4b", 0.5, 0.5, 0.5], ["Br", "24e", 0.2625, 0, 0]], "relaxed_in": "r²SCAN+U+rVV10 (U = 1 eV on Cr)", "starting_structure": "a calculated one from the Alexandria database"}, "values": {"sites": {"Cs": {"Vzz_1e21_V_per_m2": -0.006, "asymmetry": 0.0, "isotope": "133Cs", "quadrupole_coupling_size_MHz": 0.0005, "highest_NQR_line_MHz": 0.0001}, "Ag": {"Vzz_1e21_V_per_m2": 0.27, "asymmetry": 0.0}, "Cr": {"Vzz_1e21_V_per_m2": -0.011, "asymmetry": 0.0, "isotope": "53Cr", "quadrupole_coupling_size_MHz": 0.041, "highest_NQR_line_MHz": 0.02}, "Br": {"Vzz_1e21_V_per_m2": 32.9, "asymmetry": 0.0, "Vzz_axis": "along ⟨100⟩ (along its bonds to Ag and Cr)", "isotope": "79Br", "quadrupole_coupling_size_MHz": 246, "highest_NQR_line_MHz": 123}}}, "ground_state": {"method": "r²SCAN+U+rVV10", "program": "dft", "energy_above_hull_meV_per_atom": 3, "magnetic_order": "antiferromagnetic"}, "notes_on_the_results": {"notes": ["Among the atoms of Br, Vzz lies along 3 different directions.", "By Löwdin's projections, Br's p orbital along the axis of Vzz holds 1.66 electrons, and the two across it 1.87 each on average. These counts move charge from anions to cations, so they compare only between sites with like neighbours, and to about 0.03 electron. In our tests such counts followed large changes of a gradient, but not always those of about 10%."]}, "run_times": {"this_property": ["r²SCAN+U+rVV10 single point with electric field gradients (20 atoms, 64 k-points, spin-polarised): 38 s on 16 vCPUs (Intel Xeon).", "r²SCAN+U+rVV10 single point (20 atoms, 64 k-points, spin-polarised): 40 s on 16 vCPUs (Intel Xeon).", "Together these used 21 vCPU-minutes."]}}